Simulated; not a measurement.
{"formula": "NbOI2", "space_group": "C2", "property": "lattice thermal conductivity", "of": {"temperature_K": 600}, "method": {"name": "the phonons' Boltzmann equation with three-phonon, four-phonon and isotope scattering, and wave-like tunnelling between branches, on forces from r²SCAN+rVV10", "program": "The DFT code, phono3py 4.13 and FourPhonon 1.3, with our own scripts for the force constants", "known_error": "In our test of r²SCAN+rVV10 near 300 K on 14 crystals of layers or chains, and none of molecules, it was typically a factor of 1.4 from the measured value, and mostly too high."}, "notes": ["The crystal is taken as perfectly ordered, and any mixing of its elements on one kind of site, as in a solid solution, would usually lower the conductivity, and greatly if their masses differ widely.", "The conductivity is a mean over directions, for the perfect lattice as it is at 0 K, whether or not that survives to this temperature.", "The force constants were fitted to the forces in 178 randomly displaced supercells, with Born charges found by perturbation theory with r²SCAN.", "Across weak bonds the value is the least sure: in three layered crystals, other random supercells moved it by 11 to 24%, and the ratio of the best direction to the worst by up to 37%.", "The strongest bonds set the cubic forces' share, which says little of a loosely held atom.", "The carriers' medians are weighted by the heat that each mode carries, and that of the free path needn't be the product of the other two. These medians follow whichever modes still carry the heat, so more scattering can raise them.", "The carriers' speed along a direction is only its part that way, and the figures that name no direction are of the mean.", "Branches are counted from the lowest at each wavevector.", "The phonons' mesh has 1,350 wavevectors, and a listed mode's share of the heat is that of all its equivalent wavevectors together. The modes nearest Γ also stand for the longer waves that the mesh misses, so their shares, and those of the lowest frequencies, depend on the mesh. The four-phonon rates are sampled at random, so the lifetime and share of a mode that is scattered mostly that way can be far off.", "Tunnelling between branches is in the conductivity, and is left out of the shares of the heat and of the medians.", "An element's sites are numbered in the order in which the structure lists them.", "Wavevectors q are in the reciprocal axes of the conventional cell.", "The values leave out spin–orbit coupling."], "caution": "The crystal's structure or ground state is in some doubt; see the notes after the results.", "structure": {"cell": {"a": 15.341, "b": 3.898, "c": 7.527, "beta": 105.36}, "sites": [["Nb", "4c", 0.0005, 0, 0.2924], ["O", "4c", 0.0008, 0.4703, 0.2877], ["I", "4c", 0.1275, 0.9622, 0.0677], ["I", "4c", 0.1546, 0.9665, 0.5856]], "relaxed_in": "r²SCAN+rVV10", "starting_structure": "a calculated one from the Materials Project"}, "values": {"conductivity_W_per_m_K": 4.8, "conductivity_by_axis_W_per_m_K": {"a": 0.82, "b": 8.9, "c": 5.1}, "principal_conductivities_W_per_m_K": [0.5, 5.1, 8.9], "isotopically_pure_conductivity_W_per_m_K": 4.8, "conductivity_in_100_nm_grains_W_per_m_K": 4.0, "conductivity_by_axis_within_one_100_nm_grain_W_per_m_K": {"a": 0.58, "b": 7.8, "c": 3.8}, "frequency_below_which_heat_is_carried_in_100_nm_grains_cm-1": {"50%": 70, "90%": 572}, "percent_of_heat_by_the_lowest_three_branches_in_100_nm_grains": 46, "lattice_thermal_diffusivity_mm2_per_s": 3.3, "isochoric_heat_capacity_MJ_per_m3_K": 1.48, "heat_carriers": {"median_free_path_nm": 15, "median_speed_km_per_s": 2.7, "median_lifetime_ps": 6.9, "percent_of_heat_capacity_that_carries_half_the_heat": 5.9}, "heat_carriers_along_the_best_direction": {"median_speed_km_per_s": 4.1, "median_lifetime_ps": 3.1, "percent_of_heat_capacity_that_carries_half_the_heat": 3.8}, "heat_carriers_along_the_worst_direction": {"median_speed_km_per_s": 1.1, "median_lifetime_ps": 29, "percent_of_heat_capacity_that_carries_half_the_heat": 0.15}, "frequency_below_which_heat_is_carried_cm-1": {"50%": 59, "90%": 322}, "percent_of_heat_by_frequency_cm-1": {"0 to 100": 67, "100 to 200": 17, "200 to 300": 6, "300 to 400": 0, "400 to 500": 0, "500 to 600": 3, "600 to 700": 4, "over 700": 3}, "percent_of_heat_by_branch": {"1": 13, "2": 25, "3": 16, "4": 3, "5": 3, "6": 2, "7 to 24": 38}, "modes_that_carry_the_most_heat": [{"branch": 2, "at": "q = (0, 1/15, 0)", "equivalent_wavevectors": 2, "frequency_cm-1": 10, "speed_km_per_s": 1.8, "lifetime_ps": 270, "percent_of_heat": 1.3}, {"branch": 2, "at": "q = (0, 1/15, 1/9)", "equivalent_wavevectors": 4, "frequency_cm-1": 23, "speed_km_per_s": 3.6, "lifetime_ps": 34, "percent_of_heat": 1.0}, {"branch": 3, "at": "q = (0, 0, 1/9)", "equivalent_wavevectors": 2, "frequency_cm-1": 22, "speed_km_per_s": 4.2, "lifetime_ps": 45, "percent_of_heat": 1.0}, {"branch": 2, "at": "q = (1/5, 1/15, −1/9)", "equivalent_wavevectors": 4, "frequency_cm-1": 24, "speed_km_per_s": 3.5, "lifetime_ps": 31, "percent_of_heat": 0.8}, {"branch": 3, "at": "q = (1/5, 0, −1/9)", "equivalent_wavevectors": 2, "frequency_cm-1": 22, "speed_km_per_s": 4.1, "lifetime_ps": 36, "percent_of_heat": 0.7}, {"branch": 3, "at": "q = (1/5, 1/15, 0)", "equivalent_wavevectors": 4, "frequency_cm-1": 35, "speed_km_per_s": 5.2, "lifetime_ps": 11, "percent_of_heat": 0.7}, {"branch": 3, "at": "q = (0, 1/15, 1/9)", "equivalent_wavevectors": 4, "frequency_cm-1": 35, "speed_km_per_s": 5.1, "lifetime_ps": 11, "percent_of_heat": 0.7}, {"branch": 2, "at": "q = (0, 0, 1/9)", "equivalent_wavevectors": 2, "frequency_cm-1": 11, "speed_km_per_s": 1.8, "lifetime_ps": 140, "percent_of_heat": 0.6}], "heat_capacity_weighted_anharmonic_linewidth_percent_of_frequency": 3.6, "that_linewidth_without_four_phonon_scattering_percent": 2.3, "cubic_forces_at_classical_thermal_displacements_percent_of_harmonic": 25, "four_phonon_percent_of_heat_carrying_phonons_scattering": 16, "tunnelling_percent_of_conductivity": 3}, "ground_state": {"method": "r²SCAN+rVV10", "program": "dft", "energy_above_hull_meV_per_atom": 0, "magnetic_order": "none"}, "notes_on_the_results": {"notes": ["The direction of the lowest principal value lies along the normal to b and c.", "The conductivity would be 33% higher without four-phonon scattering, and 14% lower in the relaxation-time approximation. The rise without four-phonon scattering is more than those collisions' share suggests, partly since it rests on modes with little other scattering, which are sampled coarsely.", "Our own correction for the longest sound waves, which phono3py's mesh samples poorly, gives 5% of the conductivity.", "The grains' walls are taken to scatter every phonon. The conductivity in grains includes 0.16 W/(m K) of tunnelling, which was calculated again with the walls' scattering added to the modes' widths. The values by axis within one grain include tunnelling.", "Tunnelling isn't calculated again for the mean values without four-phonon scattering and with one isotope of each element, but is held at 0.16 W/(m K).", "By the fitted force constants, the lowest optical mode at Γ is 54 cm⁻¹, moving the atoms mostly along b, with 100% of its kinetic energy on I (90% on I1 and 10% on I2); and the lowest mode of the waves that double the cell, at the zone-boundary point q = (1, 0, 0), is 22 cm⁻¹, moving the atoms mostly along b, with 67% of its kinetic energy on I (37% on I1 and 30% on I2) and 28% on Nb. Under 40 cm⁻¹ the fit can be off by tens of cm⁻¹, and can hide a weak instability. A mode can be low because its atoms are heavy, so these shares needn't show which atom is held most loosely.", "A separate calculation of its harmonic spectrum, by frozen waves, found no imaginary mode at its own wavevectors.", "The remaining notes are on the crystal's structure and ground state.", "At its size, the gap in r²SCAN+rVV10 is typically 20 to 40% too narrow, by our tests, and can be under half the real one."]}, "run_times": {"this_property": ["Drawing of randomly displaced supercells: 1 s on 4 vCPUs (Intel Xeon).", "r²SCAN+rVV10 single point, 142 runs: from 6 s (40 atoms, 4 k-points) to 26 s (40 atoms, 18 k-points) on 16 vCPUs, summing to 32 min.", "r²SCAN+rVV10 single point, 40 runs: from 14 s (24 atoms, 2×2×2 k-mesh) to 30 s (24 atoms, 10 k-points) on 4 vCPUs (AMD EPYC), summing to 14 min.", "r²SCAN DFPT permittivity and Born charges with their ground state (8 atoms, 96 k-points, further k-points of its own for the field's response): 34 s on 16 vCPUs (AMD EPYC).", "phono3py and FourPhonon, phonon Boltzmann transport with three-phonon scattering and randomly sampled four-phonon processes, after a fit of force constants to given forces (8 atoms, 1,350 three-phonon q-points): 6.0 min on 16 vCPUs (Intel Xeon).", "Together these used 11 vCPU-hours."]}}